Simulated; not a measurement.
{"formula": "YAsS", "space_group": "Pnma", "property": "orbital make-up of the electronic states", "method": {"name": "r²SCAN, with Löwdin's projections of the states", "program": "our DFT code", "known_error": "In our tests on 61 crystals, our DFT code and VASP agreed within 0.05 eV on a centre and 1 point on a share nine times in ten, but another choice of orbitals often changes a share by 10 to 60% of itself, and typically moves a centre by 0.1 eV, or by 0.3 for an early metal's d and 0.7 for a metal's p."}, "notes": ["Our DFT code projects the states on free atoms' orbitals, made orthogonal by Löwdin's method, and our own script averages over energy, so counts and shares are approximate.", "A shell's centre is the mean energy of the middle 80% of its filled states, over all its element's atoms, and its marks are the means around their 10% and 90% points. Its count includes its share of the bonds, so a formally empty shell has one too.", "Energies are from the Fermi level, and states are counted down to −17 eV. A shell may have gaps between its marks, so its centre is a mean and needn't be a level. Weight in a distant band can pull a mark far out, and the centre too.", "Densities of states are of both spins, and are converged to about 5%, except beside narrow peaks and in dips. Those at the Fermi level are averaged over about 0.1 eV, so beside a steep edge they take in its tail.", "The rest of the states lies in shells that aren't named, such as most elements' outer s, or in no orbital, as between the atoms. Most metals' empty p shells aren't projected on, so their neighbours' counts and shares take in part of that weight.", "The d shell of Y is wide enough to take in part of the neighbours' states, so its weight in the filled states and at the Fermi level can be too high."], "caution": "The crystal's structure or ground state is in some doubt; see the notes after the results.", "structure": {"cell": {"a": 17.009, "b": 3.817, "c": 3.854}, "sites": [["Y", "4c", 0.1458, 0.25, 0.2346], ["As", "4c", 0.0015, 0.25, 0.7151], ["S", "4c", 0.313, 0.25, 0.237]], "relaxed_in": "r²SCAN", "starting_structure": "a calculated one from the Open Quantum Materials Database"}, "values": {"filled_shells": {"Y 4d": {"electrons_per_atom": 1.9, "centre_eV": null, "lower_mark_eV": null, "upper_mark_eV": -1.3}, "As 4s": {"electrons_per_atom": 1.7, "centre_eV": -10.95, "lower_mark_eV": -13.7, "upper_mark_eV": -5.2}, "As 4p": {"electrons_per_atom": 3.4, "centre_eV": null, "lower_mark_eV": null, "upper_mark_eV": -1.2}, "S 3p": {"electrons_per_atom": 4.7, "centre_eV": -3.34, "lower_mark_eV": -4.9, "upper_mark_eV": -1.8}}, "states_at_the_fermi_level_per_eV_per_atom": 0.005, "mean_states_per_eV_per_atom_in_ranges_from_the_fermi_level": {"−1.5 to 0 eV": 0.25, "−0.3 to 0 eV": 0.003, "0 to 0.3 eV": 0.024, "0 to 1.5 eV": 0.14}, "shares_at_the_fermi_level_percent": {"As 4p": 66, "As 4s": 13, "Y 4d": 11, "S 3p": 5, "the rest": 4}, "states_at_the_fermi_level_per_eV_per_atom_of_its_element": {"Y 4d": 0.002, "As 4s": 0.002, "As 4p": 0.01, "S 3p": 0.001}}, "ground_state": {"method": "r²SCAN", "program": "our DFT code", "energy_above_hull_meV_per_atom": 0, "magnetic_order": "none"}, "notes_on_the_results": {"notes": ["Part of Y 4d lies far down, among the s bands, which pull its lower mark down to −12.2 eV, and can pull its centre too, which comes out at −4.12 eV, so neither is given as a value.", "Part of As 4p lies far down, among the s bands, which pull its lower mark down to −8.1 eV, and can pull its centre too, which comes out at −3.39 eV, so neither is given as a value.", "Within 1.5 eV of the Fermi level the density of states, per eV and atom and averaged over about 0.1 eV, is highest (0.54) at the lower end of that range. Unaveraged, it is under 0.002, as in a gap or a very light band, from about −0.13 to +0.13 eV.", "The remaining notes are on the crystal's structure and ground state.", "The ground state's bands, in r²SCAN, touch or overlap only slightly, and that functional can close a real gap."]}, "run_times": {"this_property": ["Our DFT code, r²SCAN single point with density of states (12 atoms, 192 k-points, 1,156-point k-mesh for the density of states): 17 s on 16 vCPUs (AMD EPYC)."]}}